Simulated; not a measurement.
{"formula": "TlCe2S6", "space_group": "Immm", "property": "magnetic ground state among collinear orders", "method": {"name": "r²SCAN+rVV10", "program": "dft", "known_error": "On compounds of Ce, Yb and the actinides in our tests, it told rightly whether a magnet has a net moment or is an antiferromagnet in 29 of 41, and gave moments to 30 of 43 that have no magnetic order. Its competing phases and elements may have used any of our builds. Put on one zero, their energies agreed within 0.13 meV per atom in nine of ten, but about one magnetic run in fifty ended in another state."}, "notes": ["The moments are spins alone, and a site's is that within a sphere whose radius is about 0.4 of its atom's shortest bond.", "A label such as S1 counts that element's sites, in the structure's order.", "The values with spin–orbit coupling rest on a further run, with no atom moved and the spins started along c. All the others leave it out.", "The polarisation is averaged over about 0.1 eV.", "r²SCAN leaves the 4f electron of trivalent Ce at the Fermi level, which can make an insulator a metal. A partly filled 4f shell has several states in r²SCAN, and a calculation can end in one that is up to 0.1 eV per atom above the lowest.", "r²SCAN+rVV10 can give a metal moments that are too large, or that the real one lacks, and can choose the wrong order.", "The moment on Ce is the spin alone, without the orbital moment, which opposes the spin and is usually larger."], "caution": "Some of these results are doubtful; see the notes after them.", "values": {"magnetic_order": "ferromagnetic", "kind_of_order_is_decided_in_this_method": false, "net_moment_μB_per_formula_unit": 1.0, "magnetisation_T": 0.052, "site_moments_μB": {"Ce": 0.54, "S1": -0.03}, "spin_polarisation_at_fermi_level_percent": 100, "whole_band_gap_of_the_insulating_spin_eV": 1.45, "with_spin_orbit": {"sizes_of_spin_moments_μB": {"Ce": 0.52}, "net_spin_moment_μB_per_formula_unit": 0.97}, "without_it_on_the_same_k_points": {"sizes_of_spin_moments_μB": {"Ce": 0.54}, "net_spin_moment_μB_per_formula_unit": 1.0}, "list_of_orders": [{"order": "spins opposed in none of the Ce–Ce pairs at 4.07 Å, none at 4.35 Å, none at 5.43 Å and all at 7.50 Å", "energy_meV_per_magnetic_atom": 0.0}, {"order": "parallel spins", "energy_meV_per_magnetic_atom": 0}, {"order": "spins opposed in none of the Ce–Ce pairs at 4.07 Å, half at 4.35 Å, all at 5.43 Å and none at 7.50 Å", "energy_meV_per_magnetic_atom": 0.2}, {"order": "spins opposed in none of the Ce–Ce pairs at 4.07 Å, half at 4.35 Å, all at 5.43 Å and all at 7.50 Å", "energy_meV_per_magnetic_atom": 0.2}]}, "structure": {"cell": {"a": 4.068, "b": 5.435, "c": 20.447}, "sites": [["Tl", "2a", 0, 0, 0], ["Ce", "4j", 0.5, 0, 0.3166], ["S", "4i", 0, 0, 0.2223], ["S", "8l", 0, 0.1909, 0.4019]], "relaxed_in": "r²SCAN+rVV10", "starting_structure": "a calculated one, made by putting other elements into a structure from the Materials Project or the Crystallography Open Database and relaxing it with the learned potential PET-OMat"}, "ground_state": {"method": "r²SCAN+rVV10", "program": "dft", "energy_above_hull_meV_per_atom": 0}, "notes_on_the_results": {"notes": ["By their coarse meshes of k-points, the list's energies can be several meV off.", "The magnetic order is undecided, since the lowest states are too close to rank with confidence. One of them has opposed spins and no net moment, and the values are for another. The pairs that S bridges at over 140° are Ce–S–Ce at 5.43 Å (147°).", "This is the lowest state found from 12 collinear starts. The list's distances and energies, per Ce, are from rougher runs with fewer k-points, on the structure relaxed from parallel spins. With the full k-points, and relaxed only where that promised a gain, the best other state lies within 0.1 meV per Ce of it. The list leaves out further states, from +0.4 up.", "It is a half-metal, with its gap in the minority spin."]}}